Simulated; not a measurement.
{"formula": "K4Nb2S11", "space_group": "Pca2_1", "property": "the gap in a hybrid made for molecules, with unscreened exchange at long range", "method": {"name": "a long-range corrected hybrid, starting from the crystal as relaxed in r²SCAN+rVV10", "program": "dft", "settings": {"hybrid": "CAM-B3LYP"}, "run_in": "CAM-B3LYP", "as_run": ["The DFT code calculated the crystal as relaxed in r²SCAN+rVV10, with no atom moved, in CAM-B3LYP, which has 19% exact exchange at short range and 65% at long range, with parameters fitted to molecules."], "in_general": "CAM-B3LYP (Yanai et al., 2004) and LC-ωPBE (Vydrov and Scuseria, 2006) lack a crystal's screening. Spin–orbit coupling and zero-point motion are left out. Allowing for those, in our tests CAM-B3LYP's gaps were 1 to 3 eV too wide in semiconductors and main-group oxides, and LC-ωPBE's 4 to 5, reaching 5 and 7 with partly filled d shells. CAM-B3LYP was within about 1 eV in alkali halides and alkaline-earth fluorides. The DFT code gives the levels and the moments. Our own scripts find the band edges, taking levels between the k-mesh's points from a like hybrid of shorter range."}, "notes": ["The DFT code calculated the crystal as relaxed in r²SCAN+rVV10, with no atom moved, in CAM-B3LYP, which has 19% exact exchange at short range and 65% at long range, with parameters fitted to molecules."], "structure": {"cell": {"a": 13.093, "b": 7.417, "c": 17.83}, "sites": [["K", "4a", 0.038, 0.2102, 0], ["K", "4a", 0.0853, 0.1824, 0.2973], ["K", "4a", 0.2121, 0.8024, 0.1504], ["K", "4a", 0.226, 0.6494, 0.8983], ["Nb", "4a", 0.0635, 0.259, 0.7453], ["Nb", "4a", 0.1211, 0.2046, 0.5562], ["S", "4a", 0.0192, 0.4737, 0.6432], ["S", "4a", 0.0221, 0.0237, 0.6498], ["S", "4a", 0.0478, 0.7609, 1.0016], ["S", "4a", 0.0608, 0.4025, 0.4502], ["S", "4a", 0.0836, 0.7463, 0.309], ["S", "4a", 0.1023, 0.5817, 0.7313], ["S", "4a", 0.1636, 0.0113, 0.8003], ["S", "4a", 0.184, 0.2559, 0.8538], ["S", "4a", 0.1904, 0.9745, 0.493], ["S", "4a", 0.2355, 0.415, 0.0725], ["S", "4a", 0.2473, 0.2347, 0.6604]], "relaxed_in": "r²SCAN+rVV10", "starting_structure": "a measured one from the Crystallography Open Database"}, "values": {"band_gap_by_CAM-B3LYP_in_eV": 5.12}, "notes_on_the_results": {"notes": ["Band gap (CAM-B3LYP): 5.12 eV, direct, at the zone-boundary point k = (0, 0.5, 0). The conduction bands are as low at a point near k = (0.22, 0.5, 0), to within 0.01 eV. r²SCAN+rVV10's own gap is 1.62 eV, and direct. Here k is in the reciprocal axes of the conventional cell."]}, "run_times": {"this_calculation": ["CAM-B3LYP single point (68 atoms, 4 k-points): 6.4 min on 32 vCPUs (AMD EPYC).", "The DFT code, double-range-separated hybrid single point with band energies (68 atoms, 4 k-points, bands at 7 k-points): 76 min on 32 vCPUs (AMD EPYC).", "Together these used 44 vCPU-hours."]}}